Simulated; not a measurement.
{"formula": "Sc2Mn3Al", "space_group": "C2", "property": "magnetic moments under pressure", "method": {"name": "r²SCAN, from cells of slightly less and more volume with the shape and atoms relaxed, at 0 K", "program": "dft", "known_error": "In our tests of r²SCAN on three strongly magnetic metals, the net moment's fall with pressure was within 12% of the measured one in two of them, but three times too small in YFe₂, and in 29 crystals whose d ln m/d ln V was 1 or more, another meta-GGA found no magnetic order in half, and typically differed by a factor of two in the rest."}, "notes": ["r²SCAN can give V, Cr or Mn moments that are too large, or that the real metal lacks, and may then make it far too soft. In one test, on ten metals in which a third or more of the atoms were of those elements and had at least 1 μB, three bulk moduli were 24 to 43% below the measured ones, and the rest within 18%.", "The remaining notes are on the crystal's structure and ground state.", "A non-collinear magnetic order, of which none was calculated, may be lower.", "r²SCAN can give a metal moments that are too large, or that the real one lacks, and can choose the wrong order.", "r²SCAN's large moments on Mn made several metals' volumes over 5% too large in our tests."], "values": {"log_moment_slope_with_log_volume": 0.83, "hydrostatic_bulk_modulus_GPa": 71.1}, "structure": {"cell": {"a": 9.204, "b": 5.291, "c": 5.284, "beta": 124.61}, "sites": [["Sc", "4c", 0.1243, 0, 0.3725], ["Mn", "2a", 0, 0.5139, 0], ["Mn", "4c", 0.2491, 0.7283, 0.9965], ["Al", "2b", 0, 0.4806, 0.5]], "relaxed_in": "r²SCAN", "starting_structure": "a calculated one from the Alexandria database"}, "ground_state": {"method": "r²SCAN", "program": "dft", "energy_above_hull_meV_per_atom": 11, "magnetic_order": "antiferromagnetic"}, "notes_on_the_results": {"notes": ["With 2% less and more volume (steps of 0.02 in ln V), and the shape and atoms relaxed, in the same magnetic order, the pressure changes by +1.46 and −1.38 GPa, which is a bulk modulus of 71.1 GPa. Each 1% of volume changes a by 0.32%, b by 0.38% and c by 0.31%, and the angles too.", "The integral of the spin density's size, which is 2.15 μB per atom, changes by −1.71% when squeezed and by +1.61% when stretched, so d ln m/d ln V is 0.83.", "The remaining notes are on the crystal's structure and ground state.", "The crystal's relaxation began in space group R-3m with 6 atoms in the primitive cell, and didn't keep that symmetry."]}, "run_times": {"this_property": ["r²SCAN relaxation in a fixed cell, 7 runs (12 atoms, 480 k-points, spin-polarised): from 66 s (2 steps) to 1.8 min (5 steps) on 16 vCPUs (AMD EPYC), summing to 9.5 min."]}}